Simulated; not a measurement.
{"formula": "LiAgCoF6", "space_group": "C2/c", "property": "Bader charges", "method": {"name": "r²SCAN+U (U = 2.3 eV on Co), with Bader's analysis of the density", "program": "our DFT code", "known_error": "In our tests on over 100 crystals, our DFT code's and VASP's mean charges of an element differed by 0.01 e in the median, and by about 0.3 e at most, in perchlorates, where our DFT code's match a calculation with all the electrons."}, "notes": ["A Bader charge is not an oxidation state: in a salt it's usually smaller, and in an alloy it also counts how the atoms share the space.", "Our own script averages the atoms' charges, and gives any maximum of the density on a bond between two like atoms of a non-metal or metalloid to those atoms.", "The remaining notes are on the crystal's structure and ground state.", "r²SCAN+U can choose the wrong magnetic order, or give one to a crystal that really has none.", "With a U, an order of the d orbitals can distort a crystal far more than it really does."], "caution": "The crystal's structure or ground state is in some doubt; see the notes after the results.", "values": {"mean_charges_e": {"Li": 0.92, "Ag": 1.33, "Co": 1.98, "F": -0.71}, "mean_basin_volumes_Å3": {"Li": 2.8, "Ag": 15.3, "Co": 7.2, "F": 13.6}}, "structure": {"cell": {"a": 5.051, "b": 8.842, "c": 9.571, "beta": 92.12}, "sites": [["Li", "4e", 0, 0.313, 0.25], ["Ag", "4a", 0, 0, 0], ["Co", "4e", 0, 0.6498, 0.25], ["F", "8f", 0.1603, 0.4869, 0.3596], ["F", "8f", 0.1864, 0.2117, 0.8596], ["F", "8f", 0.1915, 0.1511, 0.3676]], "relaxed_in": "r²SCAN+U (U = 2.3 eV on Co)", "starting_structure": "a calculated one from the Alexandria database"}, "ground_state": {"method": "r²SCAN+U", "program": "our DFT code", "energy_above_hull_meV_per_atom": 18, "magnetic_order": "antiferromagnetic"}, "notes_on_the_results": {"notes": ["The remaining notes are on the crystal's structure and ground state.", "The crystal's relaxation began in space group P-31c with 18 atoms in the primitive cell, and didn't keep that symmetry.", "The crystal has moments on Ag, which has no U, and in our tests on such compounds the gap in r²SCAN+U was typically a third of HSE06's."]}, "run_times": {"this_property": ["Our DFT code, r²SCAN+U single point with Bader charges (36 atoms, 90 k-points, spin-polarised): 2.7 min on 16 vCPUs (Intel Xeon)."]}}